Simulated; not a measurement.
{"material": "SrTiO₃/AgTa₀.₇₅Sb₀.₂₅O₃ on SrTiO₃(001)", "family": "junctions of perovskite oxides", "design": {"substrate": "SrTiO3", "face": "001", "first": "SrTiO3", "second": "AgTa0.75Sb0.25O3"}, "junction": "SrTiO₃/AgTa₀.₇₅Sb₀.₂₅O₃ on SrTiO₃(001)", "structure": "perovskite", "substrate": "SrTiO₃", "face": "(001)", "method": {"program": "dft", "version": "0.2.0 for most permittivities and relaxations of superlattices", "settings": "PAW at 520 eV. Each layer is relaxed in r²SCAN as a strained bulk crystal. Its band edges are those of a dielectric-dependent hybrid, which is PBE0 with its share of exact exchange set once to the inverse of the layer's electronic permittivity in r²SCAN. r²SCAN adds the shifts from a finer k-mesh and from spin–orbit coupling. The potentials at the atoms of an r²SCAN superlattice line up the two layers, whose middles are held while the interfaces relax, and the barriers are the mean of its two interfaces'."}, "check_against_measurements": {"summary": "The barrier for holes was compared with five measured junctions (Schafranek et al., 2011; Treske et al., 2015; Baniecki et al., 2017; Kim et al., 2019; Hoffmann et al., 2026), which are too few for a verdict. Two of the five are photoemission values that their authors think 0.3 and 0.4 eV too small, and two more junctions were left out since laboratories disagree. Its mean error was 0.58 eV in a value, more than the measured values' mean size of 0.34 eV, and 0.43 eV in a change between two junctions, which beats predicting no change (0.73 eV) only through one of the five. Two barriers calculated as 1.1 eV were measured as 0.16 and 0.30 eV, and one calculated as −0.54 eV as 0.15 eV. HSE06, which hadn't been chosen beforehand, did better on the same five, with 0.37 eV in a value and 0.16 eV in a change. The barrier for electrons did worse than predicting no change, with a mean error of 1.2 eV on six junctions, whose values were derived from valence offsets and gaps, or from tunnelling fits that their authors call underestimates (Kim et al., 2017 and 2019; Cho et al., 2021). Alloys and the gaps are unchecked.", "properties": {"barrier for holes": {"bar": "missed, with too few cases, an error in a change of 0.43 eV, against a bar of 0.35 and 0.73 for predicting no change, and an error in a value of 0.58 eV, against a bar of 0.17", "least_change_taken_as_resolved": "0.75 eV"}}, "failed": {"barrier for electrons": "an error in a change of 0.83 eV, against a bar of 0.13 and 0.27 for predicting no change"}}, "warnings": "An alloy is one small ordered cell, the interfaces are undoped, and the atoms don't vibrate. Whether a layer could be grown, or would relax its strain, separate or take another structure, is untested. Each bulk layer keeps a centre of inversion, so a ferroelectric is calculated unpolarised. The superlattice's free planes can polarise. In five junctions with a titanate, barring their moves in the plane changed the r²SCAN line-up by up to 0.05 eV. Relaxed in the DFT code's r²SCAN, eleven alloys' lattice constants lay from 0.1% below to 0.8% above the interpolated ones, so an alloy's strains can be out by that much. Two B cations in equal amounts are in rock-salt order, whose gap may be far from a random alloy's. The layers share an AO plane at one interface and a BO₂ plane at the other, and the barriers are the mean of the two. Those planes leave no charge even where the cations' valences differ, so any electron gas is left out.", "definitions": "The barrier for electrons is the second layer's conduction edge less the first's, and that for holes is the first's valence edge less the second's. Of the four methods, the last is the result, and the only one that the check against measurements speaks of. The substrate only sets the lattice in the plane. Strain is positive under tension, against a lattice that in an alloy is interpolated linearly between calculated ones.", "barriers_from_the_first_layer_into_the_second_eV": {"r²SCAN": {"electrons": 0.251, "holes": -0.174}, "HSE06": {"electrons": 0.124, "holes": -0.014}, "dielectric-dependent hybrid": {"electrons": 0.194, "holes": -0.037}, "that hybrid with spin–orbit coupling": {"electrons": 0.162, "holes": -0.122}}, "calculated_alignment": "staggered (type II)", "layers": [{"material": "SrTiO₃", "is_an_ordered_model_of_an_alloy": false, "strains_along_the_cell_vectors_in_the_plane_percent": [0.0, 0.0], "principal_strains_in_the_plane_percent": [0.0, 0.0], "strain_along_the_growth_percent": -0.07, "mean_bonds_A": {"Ti–O": 1.955}, "mean_B_O_B_angles_degrees": {"in the plane": 174.8, "across the plane": 172.7}, "electronic_permittivity_r2scan": 5.65, "share_of_exact_exchange": 0.177, "orbitals_of_the_edges_r2scan": {"valence": {"O 2p": 0.995, "Ti 3d": 0.005}, "conduction": {"Ti 3d": 1.0}}, "gap_eV": {"r²SCAN": 2.306, "HSE06": 3.384, "dielectric-dependent hybrid": 3.457, "that hybrid with spin–orbit coupling": 3.447}, "structure_before_relaxing_A": {"symbols": ["O", "O", "O", "O", "O", "O", "O", "O", "O", "O", "O", "O", "Ti", "Ti", "Ti", "Ti", "Sr", "Sr", "Sr", "Sr"], "cell": [[5.524, 0.0, 0.0], [0.0, 5.524, 0.0], [0.0, 0.0, 7.812]], "positions": [[1.2429, 1.5191, -0.195303], [4.0049, 1.2429, 0.195303], [1.5191, 4.2811, -0.195303], [4.2811, 4.0049, 0.195303], [0.276196, 0.0, 1.953], [2.485804, 2.762, 1.953], [1.2429, 1.5191, 4.101303], [4.0049, 1.2429, 3.710697], [1.5191, 4.2811, 4.101303], [4.2811, 4.0049, 3.710697], [-0.276196, 0.0, 5.859], [3.038196, 2.762, 5.859], [0.0, 0.0, 0.0], [2.762, 2.762, 0.0], [0.0, 0.0, 3.906], [2.762, 2.762, 3.906], [2.762, 0.0, 1.953], [0.0, 2.762, 1.953], [2.762, 0.0, 5.859], [0.0, 2.762, 5.859]]}, "structure_after_relaxing_A": {"symbols": ["O", "O", "O", "O", "O", "O", "O", "O", "O", "O", "O", "O", "Ti", "Ti", "Ti", "Ti", "Sr", "Sr", "Sr", "Sr"], "cell": [[5.524, 0.0, 0.0], [0.0, 5.524, 0.0], [0.0, 0.0, 7.806598]], "positions": [[1.380011, 1.382032, 7.718395], [4.142011, 1.379968, 0.088204], [1.381989, 4.144032, 7.718395], [4.143989, 4.141968, 0.088204], [0.123908, 0.000296, 1.95165], [2.638092, 2.762296, 1.95165], [1.380011, 1.382032, 3.991503], [4.142011, 1.379968, 3.815095], [1.381989, 4.144032, 3.991503], [4.143989, 4.141968, 3.815095], [5.400092, -0.000296, 5.854949], [2.885908, 2.761704, 5.854949], [0.0, -0.0, -0.0], [2.762, 2.762, -0.0], [0.0, -0.0, 3.903299], [2.762, 2.762, 3.903299], [2.764419, -0.000317, 1.95165], [-0.002419, 2.761683, 1.95165], [2.759581, 0.000317, 5.854949], [0.002419, 2.762317, 5.854949]]}}, {"material": "AgTa₀.₇₅Sb₀.₂₅O₃", "is_an_ordered_model_of_an_alloy": true, "strains_along_the_cell_vectors_in_the_plane_percent": [-0.4, -0.4], "principal_strains_in_the_plane_percent": [-0.4, -0.4], "strain_along_the_growth_percent": 0.17, "mean_bonds_A": {"Ta–O": 1.986, "Sb–O": 1.983}, "mean_B_O_B_angles_degrees": {"in the plane": 159.8, "across the plane": 161.9}, "electronic_permittivity_r2scan": 5.52, "share_of_exact_exchange": 0.181, "orbitals_of_the_edges_r2scan": {"valence": {"O 2p": 0.421, "Ag 4d": 0.574}, "conduction": {"O 2s": 0.006, "Ta 5d": 0.95, "Ag 5s": 0.018, "Ag 4d": 0.02}}, "gap_eV": {"r²SCAN": 2.383, "HSE06": 3.495, "dielectric-dependent hybrid": 3.615, "that hybrid with spin–orbit coupling": 3.486}, "structure_before_relaxing_A": {"symbols": ["O", "O", "O", "O", "O", "O", "O", "O", "O", "O", "O", "O", "Ta", "Ta", "Ta", "Sb", "Ag", "Ag", "Ag", "Ag"], "cell": [[5.524, 0.0, 0.0], [0.0, 5.524, 0.0], [0.0, 0.0, 7.861727]], "positions": [[1.2429, 1.5191, -0.196549], [4.0049, 1.2429, 0.196549], [1.5191, 4.2811, -0.196549], [4.2811, 4.0049, 0.196549], [0.276192, 0.0, 1.965432], [2.485808, 2.762, 1.965432], [1.5191, 1.2429, 4.127412], [4.2811, 1.5191, 3.734314], [1.2429, 4.0049, 4.127412], [4.0049, 4.2811, 3.734314], [-0.276192, 0.0, 5.896295], [3.038192, 2.762, 5.896295], [0.0, 0.0, 0.0], [2.762, 2.762, 0.0], [0.0, 0.0, 3.930863], [2.762, 2.762, 3.930863], [2.762, 0.0, 1.965432], [0.0, 2.762, 1.965432], [2.762, 0.0, 5.896295], [0.0, 2.762, 5.896295]]}, "structure_after_relaxing_A": {"symbols": ["O", "O", "O", "O", "O", "O", "O", "O", "O", "O", "O", "O", "Ta", "Ta", "Ta", "Sb", "Ag", "Ag", "Ag", "Ag"], "cell": [[5.524, 0.0, 0.0], [0.0, 5.524, 0.0], [-0.001902, 0.115636, 7.856238]], "positions": [[1.195114, 1.680966, 7.643671], [3.957575, 1.197469, 0.212301], [1.564522, 4.442167, 7.643937], [4.326984, 3.95867, 0.212567], [0.298482, 0.031867, 1.965811], [2.433957, 2.792411, 1.96902], [1.576774, 1.249742, 4.162183], [4.331164, 1.632504, 3.695334], [1.190934, 4.007132, 4.160904], [3.945324, 4.389893, 3.694055], [5.223616, 0.083768, 5.890427], [3.088141, 2.847225, 5.887218], [-0.0, 0.0, 0.0], [2.762, 2.762, -0.0], [-0.000951, 0.057818, 3.928119], [2.761049, 2.819818, 3.928119], [2.745723, 0.030562, 1.953763], [0.001284, 2.800006, 1.960664], [2.776375, 0.085074, 5.902475], [-0.003186, 2.83963, 5.895574]]}}], "superlattice": {"thicknesses_A": {"AgTa₀.₇₅Sb₀.₂₅O₃": 21.6, "SrTiO₃": 25.4}, "atoms_held": [1, 3, 6, 8, 11, 14, 17, 20, 23, 26, 29, 31, 34, 36, 39, 42, 45, 48, 51, 53, 56, 59, 63, 66, 70, 73, 76, 79, 82, 85, 89, 92, 95, 98, 102, 105, 108, 111, 115, 118], "structure_before_relaxing_A": {"symbols": ["O", "O", "O", "O", "O", "O", "O", "O", "O", "O", "O", "O", "O", "O", "O", "O", "O", "O", "O", "O", "O", "O", "O", "O", "O", "O", "O", "O", "O", "O", "O", "O", "O", "Ta", "Ta", "Ta", "Ta", "Ta", "Ta", "Ta", "Ta", "Sb", "Sb", "Sb", "Ag", "Ag", "Ag", "Ag", "Ag", "Ag", "Ag", "Ag", "Ag", "Ag", "Ag", "O", "O", "O", "O", "O", "O", "O", "O", "O", "O", "O", "O", "O", "O", "O", "O", "O", "O", "O", "O", "O", "O", "O", "O", "O", "O", "O", "O", "O", "O", "O", "O", "O", "O", "O", "O", "O", "O", "O", "Ti", "Ti", "Ti", "Ti", "Ti", "Ti", "Ti", "Ti", "Ti", "Ti", "Ti", "Ti", "Ti", "Sr", "Sr", "Sr", "Sr", "Sr", "Sr", "Sr", "Sr", "Sr", "Sr", "Sr", "Sr", "Sr"], "cell": [[5.524, 0.0, 0.0], [0.0, 5.524, 0.0], [-0.00523, 0.317999, 46.976098]], "positions": [[1.191786, 1.883329, 46.763531], [1.195114, 1.680966, 7.643671], [1.193212, 1.796602, 15.499909], [3.955673, 1.313105, 8.068539], [3.953771, 1.428741, 15.924777], [1.561194, 4.64453, 46.763797], [1.564522, 4.442167, 7.643937], [1.56262, 4.557803, 15.500175], [4.325082, 4.074306, 8.068805], [4.32318, 4.189942, 15.925043], [0.298482, 0.031867, 1.965811], [0.29658, 0.147503, 9.822049], [0.294678, 0.263139, 17.678287], [2.433957, 2.792411, 1.96902], [2.432055, 2.908047, 9.825258], [2.430153, 3.023683, 17.681496], [1.576774, 1.249742, 4.162183], [1.574872, 1.365378, 12.018421], [1.57297, 1.481014, 19.874659], [4.331164, 1.632504, 3.695334], [4.329262, 1.74814, 11.551572], [4.32736, 1.863776, 19.40781], [1.190934, 4.007132, 4.160904], [1.189032, 4.122768, 12.017142], [1.18713, 4.238404, 19.87338], [3.945324, 4.389893, 3.694055], [3.943422, 4.505529, 11.550293], [3.94152, 4.621165, 19.406531], [5.223616, 0.083768, 5.890427], [5.221714, 0.199404, 13.746665], [3.088141, 2.847225, 5.887218], [3.086239, 2.962861, 13.743456], [3.084337, 3.078497, 21.599694], [0.0, 0.0, -0.0], [5.522098, 0.115636, 7.856238], [5.520196, 0.231272, 15.712476], [2.760098, 2.877636, 7.856238], [2.758196, 2.993272, 15.712476], [5.523049, 0.057818, 3.928119], [5.521147, 0.173454, 11.784357], [5.519245, 0.28909, 19.640595], [2.761049, 2.819818, 3.928119], [2.759147, 2.935454, 11.784357], [2.757245, 3.05109, 19.640595], [2.745723, 0.030562, 1.953763], [2.743821, 0.146198, 9.810001], [2.741919, 0.261834, 17.666239], [0.001284, 2.800006, 1.960664], [-0.000618, 2.915642, 9.816902], [5.52148, 3.031278, 17.67314], [2.776375, 0.085074, 5.902475], [2.774473, 0.20071, 13.758713], [5.520814, 2.83963, 5.895574], [5.518912, 2.955266, 13.751812], [5.51701, 3.070902, 21.60805], [1.37478, 1.700031, 23.468101], [1.374781, 1.700031, 31.274699], [1.374781, 1.700031, 39.081297], [4.13678, 1.697967, 23.644508], [4.136781, 1.697967, 31.451106], [4.136781, 1.697967, 39.257704], [4.142011, 1.379968, 0.088204], [1.376758, 4.462031, 23.468101], [1.376758, 4.462031, 31.274699], [1.376758, 4.462031, 39.081297], [4.138758, 4.459967, 23.644508], [4.138759, 4.459967, 31.451106], [4.138759, 4.459967, 39.257704], [4.143989, 4.141968, 0.088204], [0.118678, 0.318295, 25.507954], [0.118678, 0.318295, 33.314552], [0.118678, 0.318295, 41.12115], [2.632861, 3.080295, 25.507954], [2.632861, 3.080295, 33.314552], [2.632861, 3.080295, 41.12115], [1.374781, 1.700031, 27.547807], [1.374781, 1.700031, 35.354405], [1.374781, 1.700031, 43.161003], [4.136781, 1.697967, 27.371399], [4.136781, 1.697967, 35.177997], [4.136781, 1.697967, 42.984595], [1.376758, 4.462031, 27.547807], [1.376758, 4.462031, 35.354405], [1.376758, 4.462031, 43.161003], [4.138759, 4.459967, 27.371399], [4.138759, 4.459967, 35.177997], [4.138759, 4.459967, 42.984595], [5.394862, 0.317703, 21.604655], [5.394862, 0.317703, 29.411253], [5.394862, 0.317703, 37.217851], [5.394862, 0.317703, 45.024449], [2.880678, 3.079703, 29.411253], [2.880678, 3.079703, 37.217851], [2.880677, 3.079703, 45.024449], [5.51877, 0.317999, 23.556304], [5.51877, 0.317999, 31.362902], [5.51877, 0.317999, 39.1695], [2.756769, 3.079999, 23.556304], [2.75677, 3.079999, 31.362902], [2.756769, 3.079999, 39.1695], [2.762, 2.762, -0.0], [5.51877, 0.317999, 27.459603], [5.51877, 0.317999, 35.266201], [5.51877, 0.317999, 43.072799], [2.75677, 3.079999, 27.459603], [2.75677, 3.079999, 35.266201], [2.75677, 3.079999, 43.072799], [2.759188, 0.317682, 25.507954], [2.759188, 0.317682, 33.314552], [2.759188, 0.317682, 41.12115], [5.516351, 3.079682, 25.507954], [5.516351, 3.079682, 33.314552], [5.516351, 3.079682, 41.12115], [2.75435, 0.318316, 21.604655], [2.75435, 0.318316, 29.411253], [2.75435, 0.318316, 37.217851], [2.75435, 0.318316, 45.024449], [-0.002811, 3.080316, 29.411253], [-0.002811, 3.080316, 37.217851], [-0.002811, 3.080316, 45.024449]]}, "structure_after_relaxing_A": {"symbols": ["O", "O", "O", "O", "O", "O", "O", "O", "O", "O", "O", "O", "O", "O", "O", "O", "O", "O", "O", "O", "O", "O", "O", "O", "O", "O", "O", "O", "O", "O", "O", "O", "O", "Ta", "Ta", "Ta", "Ta", "Ta", "Ta", "Ta", "Ta", "Sb", "Sb", "Sb", "Ag", "Ag", "Ag", "Ag", "Ag", "Ag", "Ag", "Ag", "Ag", "Ag", "Ag", "O", "O", "O", "O", "O", "O", "O", "O", "O", "O", "O", "O", "O", "O", "O", "O", "O", "O", "O", "O", "O", "O", "O", "O", "O", "O", "O", "O", "O", "O", "O", "O", "O", "O", "O", "O", "O", "O", "O", "Ti", "Ti", "Ti", "Ti", "Ti", "Ti", "Ti", "Ti", "Ti", "Ti", "Ti", "Ti", "Ti", "Sr", "Sr", "Sr", "Sr", "Sr", "Sr", "Sr", "Sr", "Sr", "Sr", "Sr", "Sr", "Sr"], "cell": [[5.524, 0.0, 0.0], [0.0, 5.524, 0.0], [-0.00523, 0.317999, 46.976098]], "positions": [[1.28997, 1.7764, 46.732468], [1.195114, 1.680966, 7.643671], [1.18863, 1.809672, 15.528505], [3.955673, 1.313105, 8.068539], [3.946743, 1.428538, 15.932492], [1.475834, 4.526032, 46.734709], [1.564522, 4.442167, 7.643937], [1.566815, 4.564303, 15.482421], [4.325082, 4.074306, 8.068805], [4.333598, 4.185397, 15.9045], [0.304523, 0.004968, 1.984865], [0.29658, 0.147503, 9.822049], [0.280472, 0.215741, 17.672085], [2.440684, 2.770532, 1.966732], [2.432055, 2.908047, 9.825258], [2.451918, 3.101725, 17.683658], [1.580695, 1.2407, 4.161349], [1.574872, 1.365378, 12.018421], [1.618826, 1.468183, 19.798966], [4.349804, 1.644031, 3.689633], [4.329262, 1.74814, 11.551572], [4.34706, 1.894261, 19.399089], [1.182065, 4.001619, 4.165022], [1.189032, 4.122768, 12.017142], [1.199415, 4.265702, 19.931336], [3.933175, 4.405624, 3.689362], [3.943422, 4.505529, 11.550293], [3.897451, 4.698336, 19.517076], [5.212977, 0.082573, 5.897508], [5.221714, 0.199404, 13.746665], [3.085659, 2.845511, 5.883489], [3.086239, 2.962861, 13.743456], [3.03946, 3.051071, 21.580511], [0.011021, 0.043208, 0.059712], [5.522098, 0.115636, 7.856238], [5.53116, 0.23819, 15.713496], [2.760098, 2.877636, 7.856238], [2.773085, 3.005478, 15.707912], [5.520944, 0.057614, 3.954594], [5.521147, 0.173454, 11.784357], [5.531945, 0.310254, 19.651138], [2.76108, 2.820754, 3.915175], [2.759147, 2.935454, 11.784357], [2.763388, 3.068034, 19.636372], [2.778948, 0.061039, 1.89615], [2.743821, 0.146198, 9.810001], [2.748393, 0.273081, 17.656332], [-0.007189, 2.810579, 1.896284], [-0.000618, 2.915642, 9.816902], [5.535474, 3.046046, 17.67981], [2.767244, 0.081867, 5.897402], [2.774473, 0.20071, 13.758713], [5.516894, 2.83402, 5.890572], [5.518912, 2.955266, 13.751812], [5.525632, 3.03736, 21.78918], [1.365004, 1.73066, 23.484679], [1.374781, 1.700031, 31.274699], [1.398825, 1.66689, 39.070256], [4.077167, 1.661423, 23.745302], [4.136781, 1.697967, 31.451106], [4.16449, 1.715339, 39.260801], [4.011834, 1.237198, 0.086956], [1.401086, 4.516437, 23.482431], [1.376758, 4.462031, 31.274699], [1.350032, 4.431807, 39.073397], [4.134627, 4.482899, 23.708804], [4.138759, 4.459967, 31.451106], [4.114925, 4.480637, 39.263584], [4.262258, 3.983271, 0.092644], [0.148387, 0.327853, 25.519399], [0.118678, 0.318295, 33.314552], [0.139991, 0.312199, 41.119014], [2.607401, 3.104715, 25.512068], [2.632861, 3.080295, 33.314552], [2.614611, 3.066916, 41.114304], [1.359586, 1.734518, 27.563529], [1.374781, 1.700031, 35.354405], [1.367457, 1.690216, 43.177581], [4.12016, 1.6949, 27.365533], [4.136781, 1.697967, 35.177997], [4.1378, 1.683041, 42.95311], [1.400853, 4.497247, 27.573411], [1.376758, 4.462031, 35.354405], [1.38182, 4.456059, 43.171465], [4.163209, 4.454462, 27.370895], [4.138759, 4.459967, 35.177997], [4.142381, 4.447344, 42.944063], [5.328767, 0.392374, 21.584659], [5.388691, 0.327124, 29.414891], [5.394862, 0.317703, 37.217851], [5.332986, 0.287362, 45.018779], [2.889297, 3.083834, 29.414076], [2.880678, 3.079703, 37.217851], [2.939112, 3.068056, 45.017945], [5.510131, 0.229367, 23.58668], [5.51877, 0.317999, 31.362902], [5.521866, 0.349001, 39.156081], [2.757096, 2.984054, 23.581062], [2.75677, 3.079999, 31.362902], [2.754812, 3.110629, 39.181138], [2.745295, 2.826609, 0.065716], [5.517889, 0.257127, 27.466693], [5.51877, 0.317999, 35.266201], [5.518774, 0.382604, 43.041674], [2.750416, 3.020427, 27.466863], [2.75677, 3.079999, 35.266201], [2.765422, 3.147805, 43.098771], [2.751424, 0.258766, 25.538892], [2.759188, 0.317682, 33.314552], [2.761036, 0.35495, 41.109412], [5.511962, 3.01986, 25.490765], [5.516351, 3.079682, 33.314552], [5.519278, 3.117163, 41.109027], [2.762221, 0.254735, 21.754619], [2.756181, 0.300938, 29.420553], [2.75435, 0.318316, 37.217851], [2.758129, 0.386891, 44.982719], [-0.005511, 3.061909, 29.414012], [-0.002811, 3.080316, 37.217851], [-0.006519, 3.140078, 44.981913]]}}, "run_times": ["r²SCAN relaxation of a strained layer in the DFT code, 2 runs (20 atoms): 23 to 38 s each on 16 vCPUs (AMD EPYC).", "r²SCAN bands and permittivity of a strained layer in the DFT code (20 atoms): 263 s on 16 vCPUs (AMD EPYC).", "r²SCAN, HSE06, dielectric-dependent hybrid and spin–orbit levels of a strained layer in the DFT code, 2 runs (20 atoms): 81 to 439 s each on 16 vCPUs (AMD EPYC, Intel Xeon).", "r²SCAN relaxation of a strained layer in the DFT code, 2 runs (20 atoms): 55 to 56 s each on 16 vCPUs (AMD EPYC).", "r²SCAN bands and permittivity of a strained layer in the DFT code (20 atoms): 127 s on 16 vCPUs (AMD EPYC).", "r²SCAN relaxation of the superlattice (120 atoms): 428 s on 16 vCPUs (AMD EPYC)."]}